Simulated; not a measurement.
{"formula": "TlTaOBr4", "space_group": "C2", "property": "Bader charges", "method": {"name": "r²SCAN+rVV10, with Bader's analysis of the density", "program": "our DFT code", "known_error": "In our tests on over 100 crystals, our DFT code's and VASP's mean charges of an element differed by 0.01 e in the median, and by about 0.3 e at most, in perchlorates, where our DFT code's match a calculation with all the electrons."}, "notes": ["A Bader charge is not an oxidation state: in a salt it's usually smaller, and in an alloy it also counts how the atoms share the space.", "Our own script averages the atoms' charges, and gives any maximum of the density on a bond between two like atoms of a non-metal or metalloid to those atoms.", "The values leave out spin–orbit coupling.", "The remaining notes are on the crystal's structure and ground state.", "The gap of a halide in r²SCAN+rVV10 is typically 25 to 35% too narrow, by our tests."], "structure": {"cell": {"a": 13.166, "b": 3.88, "c": 7.711, "beta": 107.64}, "sites": [["Tl", "2a", 0, 0, 0], ["Ta", "2b", 0, 0.4738, 0.5], ["O", "2b", 0, 0.9977, 0.5], ["Br", "4c", 0.1413, 0.5045, 0.3373], ["Br", "4c", 0.146, 0.504, 0.8059]], "relaxed_in": "r²SCAN+rVV10", "starting_structure": "a calculated one from the Open Quantum Materials Database"}, "values": {"mean_charges_e": {"Tl": 0.71, "Ta": 2.6, "O": -1.17, "Br": -0.53}, "mean_basin_volumes_Å3": {"Tl": 28.7, "Ta": 11.1, "O": 14.4, "Br": 33.4}}, "ground_state": {"method": "r²SCAN+rVV10", "program": "our DFT code", "energy_above_hull_meV_per_atom": 0, "magnetic_order": "none"}, "run_times": {"this_property": ["Our DFT code, r²SCAN+rVV10 single point with Bader charges (7 atoms, 225 k-points): 33 s on 4 vCPUs (Intel Xeon)."]}}